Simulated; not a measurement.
{"formula": "PbTe", "space_group": "Fm-3m", "property": "point defect", "of": {"defect": "interstitial H"}, "method": {"name": "HSE06 supercell at one k-point, with the atoms held where r²SCAN+rVV10 left them after a search in PBEsol, and corrected for its size", "program": "VASP 6.6.1, with our DFT code for the band gap and the permittivities, our DFT code for the step to the valence-band top, and pydefect 0.10.1 for the correction", "known_error": "Hydrogen's levels were 0.09 eV from measured ones on average in eight semiconductors. Any check of this hybrid's levels against measurement, here or in the notes, used r²SCAN's step from the supercell's highest filled level to the valence-band top. None was repeated with the hybrid's own step, which is used here. That step is calculated in our DFT code, and is taken to be the same in VASP."}, "notes": ["Only the nearest neighbours are listed, so longer bonds may be left out.", "The remaining notes are on the crystal's structure and ground state.", "The ground state's two gaps alone don't show whether spin–orbit coupling has inverted the bands.", "Without spin–orbit coupling, the gap in r²SCAN+rVV10 of a compound of Pb, Bi or Po can be far wider than the real one, as it is in PbTe and Bi₂Te₃.", "With spin–orbit coupling a gap in r²SCAN+rVV10 is usually too narrow, unless the bands are inverted, so it needn't be nearer the real one than the gap without."], "values": {"host_band_gap_eV": 1.15, "stable_charges": [1, -1], "transition_levels": [{"charges": "+1/-1", "above_valence_band_eV": 0.8, "below_conduction_band_eV": 0.35}]}, "structure": {"cell": {"a": 6.49}, "sites": [["Pb", "4a", 0, 0, 0], ["Te", "4b", 0.5, 0.5, 0.5]], "relaxed_in": "r²SCAN+rVV10", "starting_structure": "a calculated one from the Materials Project"}, "ground_state": {"method": "r²SCAN+rVV10", "program": "our DFT code", "energy_above_hull_meV_per_atom": 0, "magnetic_order": "none"}, "notes_on_the_results": {"notes": ["Charges from +1 to −1 were calculated, in a supercell of 54 atoms whose images lie 13.8 Å apart. There, at one mean-value k-point, away from Γ, VASP relaxed eleven defect structures with PBEsol, and then, with r²SCAN+rVV10, the best at each charge that the defect held. A relaxation stops, often at its first step in the second functional, once it is predicted to gain under 4 meV more in the first or 8 meV in the second, and that gain is counted. One that runs out of steps may have up to 50 meV left. The size correction (after Kumagai and Oba) uses a static permittivity of over 200.", "VASP then ran HSE06 on three of the defect's structures and on the perfect cell, with the atoms held. Those are the states that were stable in r²SCAN or might become so, and the hybrid hasn't tested any other charge. The valence-band top is the perfect cell's highest level, moved by HSE06's own step from its k-point to the true top, and the gap of 1.1 eV is HSE06's by our DFT code. These values leave out spin–orbit coupling, which narrows the ground state's gap by 0.93 eV. The step from the perfect cell's highest filled level to the valence-band top is 0.33 eV, by two HSE06 runs in our DFT code on r²SCAN+rVV10's structures: the perfect supercell at its one k-point, and the crystal's own cell on a k-mesh. Having only one k-point shifts that level, usually downwards through the exact exchange, and counting the step from it cancels that error.", "As the Fermi level rises through the gap, the defect's charge goes from +1 to −1. (+1/−1) lies 0.80 eV above the valence-band top and 0.35 eV below the conduction-band bottom. It takes more than one electron at once (negative U), and there the charge 0 lies 0.31 eV higher.", "Counting from the valence-band top, the study from r²SCAN+rVV10's energies, in the same gap, has (+1/−1) at 0.75 eV.", "At a charge of +1, it has 1 Te at 1.73 Å. At a charge of −1, it has 2 Pb at 2.12 Å.", "The remaining notes are on the crystal's structure and ground state.", "The crystal's relaxation began in space group Pnma with 8 atoms in the primitive cell, and ended within 0.03 Å of the higher symmetry of space group Fm-3m."]}, "run_times": {"this_property": ["Our DFT code, r²SCAN single point, 2 runs (2 atoms): 5 s (5×5×5 k-mesh) and 5 s (8×8×8 k-mesh) on 4 vCPUs (AMD EPYC).", "Our DFT code, r²SCAN single point with band energies, 3 runs (2 atoms): from 5 s (7×7×7 k-mesh, bands at 4 k-points) to 6 s (5×5×5 k-mesh, bands at 13 k-points) on 4 vCPUs (AMD EPYC), summing to 17 s.", "Our DFT code, HSE06 single point with band energies (2 atoms, 6×6×6 k-mesh, bands at 1 k-point): 8 s on 16 vCPUs (AMD EPYC).", "Our DFT code, r²SCAN DFPT Γ-point phonons, permittivity and Born charges with their ground state (2 atoms, 7×7×7 k-mesh, 11×11×11 k-mesh for the density and further k-points of its own for the field's response): 56 s on 4 vCPUs (AMD EPYC).", "Our DFT code, r²SCAN DFPT Γ-point phonons with their ground state (2 atoms, 11×11×11 k-mesh): 16 s on 4 vCPUs (AMD EPYC).", "pydefect, finite-size charge corrections, 13 runs: 2 to 3 s each on 4 vCPUs (AMD EPYC), summing to 27 s.", "Our DFT code, HSE06 single point of the perfect supercell for the step to the valence-band top (54 atoms, 1 k-point): 47 s on 16 vCPUs (Intel Xeon).", "Our DFT code, HSE06 single point with band edges for the step to the valence-band top (2 atoms, 392 k-points): 14 s on 16 vCPUs (Intel Xeon).", "Its runs, timed or not, include those on the perfect crystal, and the semilocal search for the defect's structures."]}}